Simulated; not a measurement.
{"formula": "Hf3ZrO8", "space_group": "P-1", "property": "point defect", "of": {"defect": "interstitial Zr"}, "method": {"name": "r²SCAN supercell at one k-point, searched from several starting structures in PBEsol, relaxed in VASP, given its energies by single points in our DFT code, corrected for its size, and set against HSE06's band edges", "program": "VASP 6.6.1 for the supercells' structures, with our DFT code for their energies, our DFT code for the band edges and the permittivity, and pydefect 0.10.1 for the correction", "known_error": "This sort of defect wasn't checked systematically, but donors' levels deeper than 0.1 eV were 0.4 eV from measured ones on average, and anion vacancies' 0.6 eV; formation energies were 0.5 eV off for Schottky and Frenkel pairs, nearly all in halides, and a like calculation of neutral oxygen vacancies was 0.8 eV off. All those tests but the oxygen vacancies' had VASP's energies for the supercells, and not our DFT code's. The cells weren't relaxed again in our DFT code, which would usually change the energies only slightly. A capture's relaxation and emission peak are more sensitive to that."}, "notes": ["Charges from +4 to −2 were calculated, in a supercell of 96 atoms whose images lie 10.6 Å apart. There, at one mean-value k-point, away from Γ, VASP relaxed 15 defect structures with PBEsol, and then, with r²SCAN, the best at each charge that the defect held. A relaxation stops, often at its first step in the second functional, once it is predicted to gain under 4 meV more in the first or 8 meV in the second, and that gain is counted. One that runs out of steps may have up to 50 meV left. The size correction (after Kumagai and Oba) uses a static permittivity of 15 to 21 by axis.", "Where Zr has a partly filled d or f shell, its levels are less sure, since r²SCAN misplaces such a shell.", "The remaining notes are on the crystal's structure and ground state.", "The gap in r²SCAN is typically 20 to 30% too narrow, by our tests."], "values": {"host_band_gap_eV": 5.51, "stable_charges": [4, 3, 2, 1, 0, -2], "further_charges_may_be_stable": true, "transition_levels": [{"charges": "+4/+3", "above_valence_band_eV": 3.04, "below_conduction_band_eV": 2.47}, {"charges": "+3/+2", "above_valence_band_eV": 3.62, "below_conduction_band_eV": 1.89}, {"charges": "+2/+1", "above_valence_band_eV": 4.05, "below_conduction_band_eV": 1.46}, {"charges": "+1/0", "above_valence_band_eV": 4.25, "below_conduction_band_eV": 1.27}, {"charges": "0/-2", "above_valence_band_eV": 5.13, "below_conduction_band_eV": 0.38}], "formation_energy_with_fermi_level_at_valence_band_top_eV": {"+4": -9.92, "+3": -6.88, "+2": -3.26, "+1": 0.79, "0": 5.04, "-1": 10.17, "-2": 15.29}, "formation_energy_with_fermi_level_in_mid_gap_eV": 1.1, "growth_for_these_energies": {"favours_the_defect": "most", "chemical_potentials_from_elements_at_0_K_eV": {"Zr": -0.4}, "in_equilibrium_with": ["solid HfO₂ from the Materials Project", "solid ZrO (structure by analogy)"]}, "opposite_growth": {"chemical_potentials_from_elements_at_0_K_eV": {"Zr": -9.03}, "in_equilibrium_with": ["O₂ gas at 1000 K and 1 bar", "solid HfO₂ from the Materials Project"], "adds_to_formation_energy_eV": 8.63}, "unpaired_electrons": {"+4": 0, "+3": 1, "+2": 0, "+1": 1, "0": 0, "-2": 0}, "capture_of_a_carrier": {"charge_before": 3, "captures": "hole", "zero_phonon_line_eV": 3.04, "relaxation_energy_eV": 0.9, "mean_phonon_energy_meV": 70, "huang_rhys_factor": null, "classical_barrier_to_nonradiative_capture_eV": null, "emission_peak_if_radiative_eV": 2.14, "emission_width_at_300_K_eV": 0.63}}, "structure": {"cell": {"a": 5.124, "b": 5.304, "c": 10.385, "alpha": 89.94, "beta": 89.92, "gamma": 80.54}, "sites": [["Hf", "2i", 0.2232, 0.2082, 0.4791], ["Hf", "2i", 0.2236, 0.2084, 0.9794], ["Hf", "2i", 0.2244, 0.7089, 0.7712], ["Zr", "2i", 0.224, 0.7088, 0.2711], ["O", "2i", 0.0497, 0.9791, 0.1281], ["O", "2i", 0.0504, 0.4769, 0.1206], ["O", "2i", 0.0526, 0.9777, 0.6284], ["O", "2i", 0.0536, 0.4797, 0.6207], ["O", "2i", 0.4289, 0.3458, 0.8335], ["O", "2i", 0.4303, 0.342, 0.3333], ["O", "2i", 0.4306, 0.844, 0.4175], ["O", "2i", 0.4314, 0.8451, 0.9164]], "relaxed_in": "r²SCAN", "starting_structure": "an ordered model of a disordered alloy, made by putting other elements into a structure from the Materials Project or the Crystallography Open Database and relaxing it with the learned potential PET-OMat"}, "ground_state": {"method": "r²SCAN", "program": "our DFT code", "energy_above_hull_meV_per_atom": 0, "magnetic_order": "none"}, "notes_on_the_results": {"notes": ["Aligned by the mean electrostatic potential, HSE06's valence-band top lies 0.69 eV below r²SCAN's, and its conduction-band bottom 0.42 eV above r²SCAN's, whose gap is 4.40 eV with the supercell's settings. These values leave out spin–orbit coupling, which hardly changes the ground state's gap. Unless it is said below, a deep level stays put while those edges move, so its depth changes by that edge's shift.", "The formation energies and levels are from single points in our DFT code with r²SCAN, at the same k-point, on the structures that VASP relaxed: the perfect cell's and the defect's at charges of +4, +3, +2, +1, 0, −1 and −2. The elements' energies are our DFT code's too, as the chemical potentials are. The structures, the spins, the orbitals that decide which states count and the relaxation that follows a capture are VASP's. So are r²SCAN's own gap and band edges above, and the energy by which the perfect crystal traps a carrier, which therefore compares only roughly with the energies here.", "The level (0/−2) takes more than one electron at once, but there the charge −1 lies 0.00 eV higher, so near that a negative U isn't shown.", "At a charge of +4, it has 6 O at 1.99 to 2.35 Å. At a charge of +3, with one unpaired electron and 80% of the atoms' spin on one Zr and one Hf, it has 7 O at 2.05 to 2.45 Å. At a charge of +2, it has 7 O at 2.12 to 2.47 Å and 1 Hf at 2.54 Å. At a charge of +1, with one unpaired electron and 67% of the atoms' spin on one Zr and one Hf, it has 7 O at 2.13 to 2.49 Å and 1 Hf at 2.57 Å. At a charge of 0, it has 6 O at 2.14 to 2.49 Å and 2 Hf at 2.57 Å.", "From its element at 0 K, whatever else that would form, it costs 0.39 eV less.", "At a charge of +3 the defect can capture a hole from the valence-band top, which frees 3.04 eV. The atoms then move, by 2.0 amu^½ Å in mass-weighted distance, and give 0.90 eV to phonons, so the emission peaks at 2.14 eV. Of that relaxation, 0.36 eV is the correction for the cell's size, mostly for the ions' polarisation beyond it. The motion and its forces are only those within the cell. By the forces that set off that motion, the phonons' mean energy is 70 meV. That makes the band 0.59 eV wide at half its height in the cold, and 0.63 eV at 300 K. The classical barrier to capture and the Huang–Rhys factor are too sensitive to the small forces that were left on the initial structure to be given. Any error in HSE06's gap passes into these energies. Stiff modes rule the phonons' mean energy, so a Huang–Rhys factor made from it would be a lower bound. The hole is taken from its band's edge, though by this method it first traps itself in this crystal, by 0.39 eV, which would lower the zero-phonon line by as much. In our tests in GaN, this method's emission peaks were 0.15 to 0.9 eV too low.", "O₂ is taken as no richer than at 1000 K and 1 bar, and all else is at 0 K. With the Fermi level less than 2.48 eV above the valence-band top its energy is below zero, so it would form until it had pushed the Fermi level back.", "The size correction reaches 2.4 eV, so the energy at a charge of +4 and +3 is less sure. The level (0/−2) lies inside r²SCAN's own conduction band, and would leave the gap if it moved with that edge to HSE06's. By this method, the last electron at a charge of −2 is bound hardly more deeply, if at all, than one that traps itself in the perfect crystal, which gains 0.29 eV with its self-interaction avoided. So it may belong or pass to the host, and that charge may not be stable. The charge +1 is stable by only 0.10 eV, which is within this method's error, so it may not be stable at all. Its structure at a charge of −2 isn't described here, and may differ by bonds that are broken or made. Each charge's spin was chosen in PBEsol, at a k-point that splits degenerate levels, so a higher one may be the true one. Only its likeliest places were calculated, so a lower one may have been missed. Only the nearest neighbours are listed, so longer bonds may be left out. HSE06 often makes so wide a gap too narrow, by a few tenths of an eV or, in the widest, by over 2 eV, so levels may lie further from one edge or both than is given, and one just inside the true gap may be missed. The edges' error also passes into the formation energies of charged states, and of those with a shallow or localised carrier."]}, "run_times": {"this_property": ["Our DFT code, r²SCAN single point, 9 runs: from 18 s (24 atoms, 40 k-points) to 2.3 min (97 atoms, 1 k-point, spin-polarised, charged cell) on 4 vCPUs, summing to 12 min.", "Our DFT code, HSE06 single point with band energies (24 atoms, 18 k-points, bands at 2 k-points): 1.8 min on 16 vCPUs (AMD EPYC).", "Our DFT code, r²SCAN single point with band energies (24 atoms, 72 k-points, bands at 4 k-points): 12 s on 16 vCPUs (AMD EPYC).", "Our DFT code, r²SCAN DFPT Γ-point phonons, permittivity and Born charges with their ground state (24 atoms, 40 k-points, further k-points of its own for the field's response): 94 s on 16 vCPUs (AMD EPYC).", "pydefect, finite-size charge corrections, 21 runs: 2 to 4 s each on 4 vCPUs (AMD EPYC), summing to 61 s.", "Its runs, timed or not, include those on the perfect crystal, and any on an element, but not those behind its hull of competing phases."]}}